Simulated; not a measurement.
{"step": "SiI2CH3* → SiICH3* + I*", "face": "tetragonal MoSi₂(110)", "about": "Part of a network of reactions for the thermal atomic layer deposition of MoSi2 on itself. The slab was cut from the crystal at rev-vdW-DF2's lattice (a = 3.215, c = 7.867 Å), and is 6.8 Å thick, with its lowest 50% of atoms held and Mo and Si outermost. In rev-vdW-DF2 its surface energy is 8% above that of the lowest face that was tried, (112), at chemical potentials midway between those of the film's equilibria with its two neighbouring solids. In rev-vdW-DF2's tests of this slab with Cl, CO and an adatom, a finer k-mesh than the energies' moved an energy of adsorption by up to 0.005 eV (0.2%), a wider cell (where the site was the same) by 0.007 eV (0.3%), and more held layers by 0.04 eV (2.1%), where the percentages are of those energies' mean size. The film is taken to be this form of the crystal, though it may grow in another, or be amorphous.", "method": "Plane-wave PAW DFT in our DFT code. rev-vdW-DF2 made the structures and vibrations, from starts that learned potentials proposed, and r²SCAN+rVV10, optB88-vdW and RPBE are single points on those structures. optB88-vdW is close kin to rev-vdW-DF2, so their agreement shows little, and RPBE has no dispersion, so it binds large fragments too weakly. A star marks what is adsorbed. Each fragment is alone in its cell on a clean face, where a film that grows is crowded and rough. Energies are electronic, with no zero-point energy unless they say so. The slab is Mo28Si56, with its lowest 42 atoms held, in a cell of 1.25 nm² by 25 Å, with a dipole correction. Its k-mesh is 2×2 shifted for structures and 3×3 for energies, which are extrapolated from a Gaussian smearing of 0.2 eV. Each energy had a search for lower electronic states. rev-vdW-DF2's also tested for a magnet, and the other methods have spin only where it found one. Wavenumbers are with the slab held still, so by the reduced mass the stretch of a bond to one of its atoms is too low, by up to about half where that atom is much the lighter. Reactants and products are each at their lowest found, and apart, from runs that aren't among those timed here. Atoms count as bonded within 1.22 times the sum of their covalent radii plus 0.1 Å, and hollows of different stacking aren't told apart.", "search": "The learned potential PET-MAD began 18 scans and 40 guesses with the bonds half made, and refined the lowest, which it also tried at 24 other places. Another learned potential climbed from 32 copies of the lowest tops. DFT tried 3 of the lowest paths, and a lower one may exist. Moves between sites and conformers are taken to be faster than the step. One calculator jumped between all these structures, which is the likely cause of any warning on its trajectory's energy.", "known_errors": ["Against 15 barriers of small molecules on Ru, Rh, Ir and NiAl, derived from measurements (three are those of functionals that match molecular beams, one of them RPBE), the mean absolute error was 0.41 eV (46% of the mean size) in rev-vdW-DF2, 0.50 (55%) in r²SCAN+rVV10, 0.35 (39%) in optB88-vdW and 0.16 (18%) in RPBE. On average rev-vdW-DF2 put the 7 from the gas 0.56 eV (77%) too low, the 5 splittings on the surface 0.29 eV (31%) too low and the 3 recombinations 0.28 eV (22%) too high. In rev-vdW-DF2, 29 differences between them of over 0.2 eV (0.87 on average) were 58% off, and 86% had the right sign. So rev-vdW-DF2 missed our pass mark (0.2 eV and 25%, with differences under 50% off and 85% right in sign). RPBE met it. Trends between faces are barely tested. No measured case had a halogen, a precursor or a large ligand, or was on Mo or a silicide.", "A random 162 steps were searched again on PET-MAD alone, about three times as hard and from another seed. In rev-vdW-DF2 its top was over 0.1 eV lower (about 14% of a typical barrier) in 24, and that much higher in 11. Only 10 of the lower ones were converged saddles that lead to the products, and those were at most 0.5 eV lower.", "As a test of the program alone, VASP made r²SCAN+rVV10 single points on the same structures for 1099 steps of smaller fragments without spin. Its barriers differed from our DFT code's by a mean 0.004 eV (0.6% of their mean size), and by at most 0.03."], "outcome": "The top is a saddle that was converged on DFT's forces, with a negative curvature along its mode. DFT relaxations from its two sides gave the structures before and after it. Those could stop at 0.05 eV/Å, so either may be a shelf and no true minimum.", "top_above_the_reactants_eV": {"rev-vdW-DF2": 0.12, "r²SCAN+rVV10": 0.15, "optB88-vdW": 0.11, "RPBE": 0.12, "range": "0.04 eV, 32% of their mean size (0.04 eV without RPBE)"}, "reaction_energy_eV": {"rev-vdW-DF2": 0.2, "r²SCAN+rVV10": 0.17, "optB88-vdW": 0.16, "RPBE": 0.11, "range": "0.09 eV, 56% of their mean size (0.04 eV without RPBE)", "signs": "agree"}, "rates": {"about": "By transition-state theory, at kT/h over the highest in free energy of the top and the two sides, with no tunnelling, diffusion or count of equivalent paths. Where two fragments meet, a constant is per site, and is to be multiplied by both coverages. The adsorbate's atoms vibrate harmonically on a rigid slab, with imaginary modes and those under 50 cm⁻¹ raised to that, which understates the entropy of what is loosely bound.", "°C": [200, 300, 400], "forward": {"rev-vdW-DF2_zero_point_change_to_the_top_eV": -0.01, "rev-vdW-DF2_prefactor_over_the_top_at_300_°C_per_s": "4.5e+12", "log10_rate_constant_per_s": {"rev-vdW-DF2": [11.2, 11.6, 11.8], "r²SCAN+rVV10": [11.1, 11.4, 11.6], "optB88-vdW": [11.5, 11.7, 11.9], "RPBE": [11.5, 11.7, 11.8], "range": [0.4, 0.3, 0.3], "range_without_RPBE": [0.4, 0.3, 0.3]}}, "backward": {"rev-vdW-DF2_zero_point_change_to_the_top_eV": -0.01, "rev-vdW-DF2_prefactor_over_the_top_at_300_°C_per_s": "2.4e+12", "log10_rate_constant_per_s": {"rev-vdW-DF2": [13.0, 13.1, 13.0], "r²SCAN+rVV10": [12.6, 12.6, 12.6], "optB88-vdW": [13.0, 12.9, 12.8], "RPBE": [12.4, 12.4, 12.4], "range": [0.6, 0.7, 0.6], "range_without_RPBE": [0.4, 0.5, 0.4]}}}, "in_rev-vdW-DF2": {"apart": {"SiI2CH3*": "Si to 1 Mo and 1 Si; I to 1 Mo (×2)", "SiICH3*": "Si to 1 Mo and 1 Si; I to 1 Mo", "I*": "I to 1 Mo"}, "along_the_path": {"before": {"eV_against_the_top_on_the_structures_mesh": -0.12, "parting_Si5–I6_Å": 2.81, "bonded": "Si to 1 Mo and 1 Si; I to 1 Mo (×2)"}, "top": {"eV_against_the_top_on_the_structures_mesh": 0.0, "parting_Si5–I6_Å": 3.78, "bonded": "Si to 1 Mo and 1 Si; I to 1 Mo (×2)"}, "after": {"eV_against_the_top_on_the_structures_mesh": -0.47, "parting_Si5–I6_Å": 6.03, "bonded": "Si to 2 Mo and 2 Si; I to 1 Mo (×2)"}}, "at_the_top": {"bonds_to_the_slab_Å": {"Si5–Mo(s)": [2.39], "Si5–Si(s)": [2.9], "I6–Mo(s)": [2.81], "I7–Mo(s)": [2.89]}, "own_bonds_Å": {"C1–H2": 1.1, "C1–H3": 1.1, "C1–H4": 1.1, "C1–Si5": 1.88, "Si5–I7": 2.75}, "bader_charge_e": -0.49, "bader_charges_e": {"C1": -0.73, "H2": 0.04, "H3": 0.03, "H4": 0.04, "Si5": 0.94, "I6": -0.44, "I7": -0.36}, "work_function_eV": {"clean": 4.45, "with_it": 4.47}, "d_band_centre_of_the_bonded_atoms_when_clean_eV": -0.11, "largest_move_of_a_slab_atom_Å": 0.1, "wavenumbers_cm-1": "46i 34 35 53 70 100 103 113 143 152 169 270 675 692 748 1208 1383 1390 2935 3014 3031", "structure_Å": "C1 0.00 0.00 3.92; H2 0.52 0.95 4.12; H3 0.73 -0.82 4.00; H4 -0.78 -0.14 4.68; Si5 -0.71 0.01 2.18; I6 -3.82 -2.07 2.72; I7 -2.68 1.85 2.68; Si(s) -0.91 1.88 -0.04; Mo(s) -0.16 -0.64 -0.06; Mo(s) -4.36 -2.14 -0.04; Mo(s) -3.50 2.27 -0.06"}}, "notes": ["Past the top further bonds part, to give SiCH3* + 2 I*, so the path doesn't end at the equation's products, and any backward rate follows only from detailed balance.", "In rev-vdW-DF2, optB88-vdW the top lies below the reactants or the products, so the barrier is only the rise to the higher of those."], "run_times": ["a search for a fragment's poses with the learned potential PET-MAD (91 atoms): 551 s on 16 vCPUs (Intel Xeon).", "a search for a step's saddles with the learned potential PET-MAD (91 atoms): 784 s on 16 vCPUs (Intel Xeon).", "rev-vdW-DF2 search for a saddle and its ends in our DFT code, with the learned potential PET-MAD choosing the steps, 2 runs (91 atoms): 1,439 to 1,665 s each on 16 vCPUs (AMD EPYC, Intel Xeon).", "rev-vdW-DF2 relaxation of a slab in our DFT code (84 atoms): 23 s on 16 vCPUs (AMD EPYC).", "rev-vdW-DF2 single point on a slab in our DFT code, with a search for lower electronic states, 3 runs (84 to 91 atoms): 23 to 500 s each on 16 vCPUs (AMD EPYC, Intel Xeon).", "r²SCAN+rVV10 single point on a slab in our DFT code, with a search for lower electronic states, 2 runs (84 to 91 atoms): 89 to 184 s each on 16 vCPUs (AMD EPYC, Intel Xeon).", "optB88-vdW single point on a slab in our DFT code, with a search for lower electronic states, 2 runs (84 to 91 atoms): 34 to 100 s each on 16 vCPUs (AMD EPYC, Intel Xeon).", "RPBE single point on a slab in our DFT code, with a search for lower electronic states, 2 runs (84 to 91 atoms): 37 to 74 s each on 16 vCPUs (AMD EPYC, Intel Xeon).", "searches for saddles and their ends with a learned potential, and not DFT (91 atoms): 24 s on one shared H100.", "rev-vdW-DF2 force constants of an adsorbate by finite differences in our DFT code, 2 runs (91 atoms): 198 to 328 s each on 16 vCPUs (AMD EPYC)."]}